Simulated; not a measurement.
{"fragment": "AlH(CH3)2Cl", "formula": "AlC2H7Cl", "face": "θ-CuAl₂(101)", "about": "Part of a network of reactions for the thermal atomic layer deposition of CuAl2 on itself. The slab was cut from the crystal at rev-vdW-DF2's lattice (a = 6.044, c = 4.870 Å), and is 6.3 Å thick, with its lowest 42% of atoms held and Al and Cu outermost. In rev-vdW-DF2 its surface energy is 20% above that of the lowest face that was tried, (001), at chemical potentials midway between those of the film's equilibria with its two neighbouring solids. In rev-vdW-DF2's tests of this slab with Cl, CO and an adatom, a finer k-mesh than the energies' moved an energy of adsorption by up to 0.03 eV (2.5%), a wider cell (where the site was the same) by 0.01 eV (1.1%), and more held layers by 0.11 eV (10.4%), where the percentages are of those energies' mean size. By rev-vdW-DF2's static energies this ending would take up more Al even at the film's Al-poor limit, so a lone fragment here binds to a face that would probably be partly covered. The film is taken to be this form of the crystal, though it may grow in another, or be amorphous.", "method": "Plane-wave PAW DFT. rev-vdW-DF2 made the structures and vibrations, from starts that learned potentials proposed, and r²SCAN+rVV10, optB88-vdW and RPBE are single points on those structures. optB88-vdW is close kin to rev-vdW-DF2, so their agreement shows little, and RPBE has no dispersion, so it binds large fragments too weakly. A star marks what is adsorbed. Each fragment is alone in its cell on a clean face, where a film that grows is crowded and rough. Energies are electronic, with no zero-point energy unless they say so. The slab is Al48Cu24, with its lowest 30 atoms held, in a cell of 1.41 nm² by 25 Å, with a dipole correction. Its k-mesh is 2×2 shifted for structures and 3×3 shifted for energies, which are extrapolated from a Gaussian smearing of 0.2 eV. Each energy had a search for lower electronic states. rev-vdW-DF2's also tested for a magnet, and the other methods have spin only where it found one. Free molecules and solids were relaxed in rev-vdW-DF2 too, in cells and meshes of their own, and each method has one cutoff for them and the slab. Atoms count as bonded within 1.22 times the sum of their covalent radii plus 0.1 Å, and hollows of different stacking aren't told apart. Wavenumbers are with the slab held still, so by the reduced mass the stretch of a bond to one of its atoms is too low, by up to about half where that atom is much the lighter.", "search": "The learned potential PET-MAD relaxed 112 starts, which were made by docking it at random sites. It then tried 64 changes to the lowest. Another learned potential relaxed 144 more starts. DFT relaxed 6 of the proposed structures.", "known_errors": ["Against 9 binding energies of H, O and small molecules on Ru, Rh and Ir, derived from measurements, the mean absolute error was 0.33 eV (29% of the mean size) in rev-vdW-DF2, 0.49 (43%) in r²SCAN+rVV10, 0.33 (29%) in optB88-vdW and 0.29 (25%) in RPBE. In rev-vdW-DF2, all of them were too strong. RPBE's error is mostly that of NH₃ and two alkanes, which it binds too weakly or not at all. In rev-vdW-DF2, 7 differences between them of over 0.2 eV (0.61 on average) were 25% off, and 100% had the right sign. So rev-vdW-DF2 missed our pass mark (0.2 eV and 25%, with differences under 50% off and 85% right in sign). Trends between faces are barely tested. No measured case had a halogen, a precursor or a large ligand, or was on Mo or a compound.", "In all 26 whole reactions that were checked against tabulated enthalpies (of metal halides, carbonyls and RuO₄), all four methods put the way from the gaseous precursor to the film too far uphill, by a mean 1.6 to 1.9 eV a molecule (47% to 57% of the mean size). Their spread doesn't show this error, and how it's shared among the steps is unknown.", "A random 75 early fragments were searched again, about three times as hard and from another seed. In rev-vdW-DF2 that found a state over 0.1 eV lower (3% of a mean formation energy) in 6 of them, by at most 0.8 eV. The larger ones among them had had about 50 to 65 starts on PET-MAD, where later ones have 112."], "first_starts_that_became_something_else_on_PET-MAD": {"Al(CH3)2Cl* + H*": 12, "AlH(CH3)2* + Cl*": 10, "AlH(CH3)Cl* + CH3*": 10, "AlH(CH3)* + CH3* + Cl*": 2, "others": 2}, "formation_energy_eV": {"reaction": "Al(solid) + 2 CH4(g) + HCl(g) → AlH(CH3)2Cl* + H2(g)", "rev-vdW-DF2": -1.16, "r²SCAN+rVV10": -1.47, "optB88-vdW": -1.41, "RPBE": -0.18, "range": "1.29 eV, 122% of their mean size (0.31 eV without RPBE)", "signs": "agree"}, "in_rev-vdW-DF2": {"bonded": "Al to 1 Al and 1 Cu; Cl to 1 Al; H to 1 Al and 1 Cu", "bonds_to_the_slab_Å": {"Al1–Cu(s)": [2.56], "Al1–Al(s)": [2.99], "Cl10–Al(s)": [2.29], "H11–Cu(s)": [1.67], "H11–Al(s)": [1.79]}, "own_bonds_Å": {"Al1–C2": 1.96, "Al1–C6": 1.96, "Al1–Cl10": 2.45}, "bader_charge_e": -0.76, "bader_charges_e": {"Al1": 2.17, "C2": -0.71, "C6": -0.71, "Cl10": -0.86}, "work_function_eV": {"clean": 4.6, "with_it": 4.58}, "d_band_centre_of_the_bonded_atoms_when_clean_eV": -3.3, "largest_move_of_a_slab_atom_Å": 0.15, "poses_and_their_eV_above_it_on_the_structures_mesh": [["Al to 1 Al and 1 Cu; Cl to 1 Al; H to 1 Al and 1 Cu", 0.0], ["Al to 1 Cu; Cl to 1 Al; H to 1 Al and 1 Cu", 0.1], ["Al to 1 Al; Cl to 1 Al; H to 1 Al", 0.23], ["Cl to 1 Al; H to 1 Al and 1 Cu", 0.29]], "structure_Å": "Al1 0.00 0.00 2.25; C2 1.03 1.45 3.08; H3 1.26 1.19 4.13; H4 0.47 2.39 3.09; H5 1.99 1.64 2.57; C6 -1.53 -0.93 3.06; H7 -1.29 -1.24 4.09; H8 -1.83 -1.83 2.50; H9 -2.41 -0.26 3.11; Cl10 1.67 -1.78 2.10; H11 -1.18 1.29 0.97; Cu(s) -0.44 0.40 -0.24; Al(s) 1.19 -1.39 -0.11; Al(s) -1.86 2.53 -0.13"}, "notes_on_the_results": {"doubts": ["It is 0.10 eV higher in rev-vdW-DF2 in the lowest pose found with no bond past the usual limit."]}, "run_times": ["a search for a fragment's poses with the learned potential PET-MAD (83 atoms): 503 s on 16 vCPUs (AMD EPYC).", "relaxations with a learned potential, and not DFT (83 atoms): 27 s on one shared H100.", "rev-vdW-DF2 relaxation of a slab, 7 runs (72 to 83 atoms): 53 to 814 s each on 16 vCPUs (AMD EPYC, Intel Xeon).", "rev-vdW-DF2 single point on a slab, with a search for lower electronic states, 3 runs (72 to 83 atoms): 18 to 322 s each on 16 vCPUs (AMD EPYC, Intel Xeon).", "r²SCAN+rVV10 single point on a slab, with a search for lower electronic states, 2 runs (72 to 83 atoms): 122 to 322 s each on 16 vCPUs (AMD EPYC, Intel Xeon).", "optB88-vdW single point on a slab, with a search for lower electronic states, 2 runs (72 to 83 atoms): 32 to 173 s each on 16 vCPUs (Intel Xeon).", "RPBE single point on a slab, with a search for lower electronic states, 2 runs (72 to 83 atoms): 27 to 44 s each on 16 vCPUs (AMD EPYC).", "rev-vdW-DF2 force constants of an adsorbate by finite differences in the DFT code, 2 runs (83 atoms): 523 to 868 s each on 16 vCPUs (AMD EPYC, Intel Xeon)."]}